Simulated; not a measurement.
{"formula": "CoPd6Pt", "space_group": "C2/m", "property": "electric field gradients and quadrupole couplings", "method": {"name": "r²SCAN", "program": "our DFT code", "known_error": "These runs use our DFT code's usual PAW data, as the ground state did."}, "notes": ["The gradients are for atoms at rest. Vzz is the tensor's principal value of largest size. A coupling is the size of eQVzz/h, for the isotope's tabulated quadrupole moment Q (Stone, IAEA, INDC(NDS)-0833, 2021). A site's number counts its element's sites in the structure's order.", "Spin–orbit coupling is left out, which can move the gradients at and beside Pt. In our tests it moved some heavy elements' by next to nothing, and Bi's in Bi₂Se₃ by over half.", "We haven't compared a gradient at Pt with measurement, so the known error doesn't cover it.", "The gradients are those of the magnetic state, whose order, uneven filling of the orbitals or slight distortion can give a site a gradient or an asymmetry that the structure's symmetry forbids. Where it makes a site's atoms differ, the largest is given. An NQR line leaves out the hyperfine field of that order, which would split it.", "The remaining notes are on the crystal's structure and ground state.", "r²SCAN puts the magnetic metals Cr, Fe and Co too low in energy beside many of their compounds, so one that has been made can seem unstable, most of all where that element is among its competing phases.", "r²SCAN can give a metal moments that are too large, or that the real one lacks, and can choose the wrong order."], "caution": "Some of these results are doubtful; see the notes after them.", "structure": {"cell": {"a": 8.679, "b": 3.888, "c": 7.755, "beta": 116.57}, "sites": [["Co", "2a", 0, 0, 0], ["Pd", "4i", 0.2484, 0, 0.3702], ["Pd", "4i", 0.2505, 0, 0.8782], ["Pd", "4i", 0.4993, 0, 0.7566], ["Pt", "2c", 0, 0, 0.5]], "relaxed_in": "r²SCAN", "starting_structure": "a calculated one from the Alexandria database"}, "values": {"sites": {"Co": {"Vzz_1e21_V_per_m2": 1.84, "asymmetry": 0.44, "isotope": "59Co", "quadrupole_coupling_size_MHz": 18.7, "highest_NQR_line_MHz": 3.92}, "Pd1": {"Vzz_1e21_V_per_m2": 0.33, "asymmetry": 0.57, "isotope": "105Pd", "quadrupole_coupling_size_MHz": 5.22, "highest_NQR_line_MHz": 1.48}, "Pd2": {"Vzz_1e21_V_per_m2": -0.36, "asymmetry": 0.33, "isotope": "105Pd", "quadrupole_coupling_size_MHz": 5.82, "highest_NQR_line_MHz": 1.71}, "Pd3": {"Vzz_1e21_V_per_m2": -0.89, "asymmetry": 0.39, "isotope": "105Pd", "quadrupole_coupling_size_MHz": 14.2, "highest_NQR_line_MHz": 4.15}, "Pt": {"Vzz_1e21_V_per_m2": -2.36, "asymmetry": 0.85, "Vzz_axis": "at 24° to its shortest bond (to Pd)"}}}, "ground_state": {"method": "r²SCAN", "program": "our DFT code", "energy_above_hull_meV_per_atom": 28, "magnetic_order": "ferromagnetic"}, "notes_on_the_results": {"notes": ["The gradient at Pd1, Pd2, Pd3 and Pt is what is left of large parts that cancel. In our repeats of gradients over 0.3 × 10²¹ V/m² that passed our other checks, our DFT code's and VASP's sizes differed by over a quarter at 3 of 36 sites of Pd.", "At Co, Pd1, Pd2 and Pd3, a coarser mesh of k-points may change the gradient by up to a quarter, or by 0.04 × 10²¹ V/m² where it is small.", "Where the asymmetry is near 1, Vzz's sign and axis say little."]}, "run_times": {"this_property": ["Our DFT code, r²SCAN single point with electric field gradients (8 atoms, 3,600 k-points, spin-polarised): 4.2 min on 16 vCPUs (Intel Xeon).", "Our DFT code, r²SCAN single point with electric field gradients on a coarser k-mesh as a check (8 atoms, 1,728 k-points, spin-polarised): 2.5 min on 16 vCPUs (Intel Xeon).", "Together these used 1.8 vCPU-hours."]}}